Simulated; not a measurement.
{"formula": "Ba3Mo2O6N2", "space_group": "R-3m", "property": "infrared spectrum", "method": {"name": "r²SCAN, from the harmonic vibrations at Γ and the Born charges", "program": "dft", "known_error": "In our tests of r²SCAN on 200 measured infrared and Raman lines of 41 crystals, half of the frequencies were within 1.6% and nine in ten within 7%, soft ones worst, but no intensity was compared with a measurement."}, "notes": ["By symmetry, the optical modes are 5A1g + 6Eg, seen in Raman spectra alone; 5A2u + 6Eu, seen in infrared spectra alone; and A1u + A2g, seen in neither.", "Only a few kinds of bond are examined in naming a mode's motion, so it may also stretch others.", "The lines are at their harmonic, transverse frequencies, and a negative one is imaginary. Stability away from Γ wasn't calculated. Intensities are areas, averaged over directions and for a mole of the formula as it's written. A relative one has the largest as 100, and is null where symmetry forbids the line. Brackets give the direction of the field that is absorbed. Only the main shares of the kinetic energy are given.", "The remaining notes are on the crystal's structure and ground state.", "In a wide-gap oxide of Ti, V, Nb, Ta, Mo or W, the gap in r²SCAN is typically 0 to 15% below the measured edge of absorption, by our tests."], "caution": "Some of these results are doubtful; see the notes after them.", "values": {"infrared_active_lines": 11, "strongest_line_cm-1": null, "as_calculated_for_the_unstable_structure": {"strongest_line_cm-1": 731, "its_intensity_km_per_mol": 4092, "total_intensity_km_per_mol": 9290, "highest_polar_longitudinal_frequency_cm-1": 1051, "lines": [{"frequency_cm-1": -32, "symmetry": "A2g", "relative_intensity": null, "raman_active": false, "kinetic_energy": "O 100%"}, {"frequency_cm-1": 45, "symmetry": "Eu (⊥ c)", "relative_intensity": 1, "raman_active": false, "kinetic_energy": "Ba 79%"}, {"frequency_cm-1": 74, "symmetry": "A1u", "relative_intensity": null, "raman_active": false, "kinetic_energy": "O 100%"}, {"frequency_cm-1": 88, "symmetry": "Eu (⊥ c)", "relative_intensity": 22, "raman_active": false, "kinetic_energy": "Ba 45%, Mo 21%, O 18%"}, {"frequency_cm-1": 93, "symmetry": "Eg", "relative_intensity": null, "raman_active": true, "kinetic_energy": "Ba 90%"}, {"frequency_cm-1": 98, "symmetry": "A1g", "relative_intensity": null, "raman_active": true, "kinetic_energy": "Ba 76%, Mo 18%"}, {"frequency_cm-1": 109, "symmetry": "Eg", "relative_intensity": null, "raman_active": true, "kinetic_energy": "Mo 58%, O 27%"}, {"frequency_cm-1": 131, "symmetry": "A2u (∥ c)", "relative_intensity": 0, "raman_active": false, "kinetic_energy": "Ba 94%"}, {"frequency_cm-1": 152, "symmetry": "A2u (∥ c)", "relative_intensity": 12, "raman_active": false, "kinetic_energy": "Ba 49%, Mo 35%"}, {"frequency_cm-1": 155, "symmetry": "A1g", "relative_intensity": null, "raman_active": true, "kinetic_energy": "Mo 55%, Ba 24%"}, {"frequency_cm-1": 160, "symmetry": "Eu (⊥ c)", "relative_intensity": 2, "raman_active": false, "kinetic_energy": "O 48%, N 32%, Ba 17%"}, {"frequency_cm-1": 171, "symmetry": "Eg", "relative_intensity": null, "raman_active": true, "kinetic_energy": "O 57%, N 42%"}, {"frequency_cm-1": 288, "symmetry": "Eg", "relative_intensity": null, "raman_active": true, "kinetic_energy": "O 93%"}, {"frequency_cm-1": 297, "symmetry": "Eu (⊥ c)", "relative_intensity": 6, "raman_active": false, "kinetic_energy": "O 74%, Mo 22%"}, {"frequency_cm-1": 332, "symmetry": "A2u (∥ c)", "relative_intensity": 10, "raman_active": false, "kinetic_energy": "O 80%, Mo 17%"}, {"frequency_cm-1": 356, "symmetry": "Eu (⊥ c)", "relative_intensity": 0, "raman_active": false, "kinetic_energy": "O 63%, N 32%"}, {"frequency_cm-1": 377, "symmetry": "Eg", "relative_intensity": null, "raman_active": true, "kinetic_energy": "N 49%, O 39%"}, {"frequency_cm-1": 388, "symmetry": "A1g", "relative_intensity": null, "raman_active": true, "kinetic_energy": "O 90%"}, {"frequency_cm-1": 728, "symmetry": "Eg", "relative_intensity": null, "raman_active": true, "kinetic_energy": "O 78%, Mo 21%", "motion": "stretches Mo–O"}, {"frequency_cm-1": 731, "symmetry": "Eu (⊥ c)", "relative_intensity": 100, "raman_active": false, "kinetic_energy": "O 78%, Mo 21%", "motion": "stretches Mo–O"}, {"frequency_cm-1": 781, "symmetry": "A2u (∥ c)", "relative_intensity": 45, "raman_active": false, "kinetic_energy": "O 86%", "motion": "stretches Mo–O"}, {"frequency_cm-1": 812, "symmetry": "A1g", "relative_intensity": null, "raman_active": true, "kinetic_energy": "O 87%", "motion": "stretches Mo–O"}, {"frequency_cm-1": 997, "symmetry": "A1g", "relative_intensity": null, "raman_active": true, "kinetic_energy": "N 83%", "motion": "stretches Mo–N"}, {"frequency_cm-1": 1010, "symmetry": "A2u (∥ c)", "relative_intensity": 29, "raman_active": false, "kinetic_energy": "N 84%", "motion": "stretches Mo–N"}]}}, "structure": {"cell": {"a": 5.99, "c": 21.422}, "sites": [["Ba", "3a", 0, 0, 0], ["Ba", "6c", 0, 0, 0.2016], ["Mo", "6c", 0, 0, 0.4068], ["O", "18h", 0.167, 0.833, 0.1017], ["N", "6c", 0, 0, 0.3263]], "relaxed_in": "r²SCAN", "starting_structure": "a calculated one from the Materials Project"}, "ground_state": {"method": "r²SCAN", "program": "dft", "energy_above_hull_meV_per_atom": 9, "magnetic_order": "none"}, "notes_on_the_results": {"notes": ["No line or strength counts as a value, since the structure is unstable.", "The Born charges, as means over directions and each element's atoms, are 2.98 for Ba, 3.59 for Mo, −2.05 for O and −1.91 for N. A line's dipole needn't follow from the mean Born charges, since their principal values run from 2.13 to 3.94 for Ba, from −3.52 to −1.27 for O and from −3.59 to −1.07 for N.", "An imaginary frequency means that in r²SCAN the crystal would distort along that vibration. Moving the atoms along the vibration at 32i cm⁻¹ would lower the space group to R-3.", "The remaining notes are on the crystal's structure and ground state.", "The crystal lies 9 meV per atom above another structure of this formula, one from our own calculations in space group C2."]}, "run_times": {"this_property": ["r²SCAN DFPT Γ-point phonons, permittivity and Born charges with their ground state (13 atoms, 50 k-points, further k-points of its own for the field's response): 20 s on 16 vCPUs (AMD EPYC).", "r²SCAN DFPT Γ-point phonons with their ground state (13 atoms, 196 k-points): 32 s on 16 vCPUs (AMD EPYC).", "Together these used 14 vCPU-minutes."]}}